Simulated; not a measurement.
{"formula": "Ba3VO6", "space_group": "Cmc2_1", "property": "piezoelectric response", "method": {"name": "r²SCAN, from the Berry phases and stresses of strained cells, the Born charges and the vibrations at Γ, at 0 K, with those charges from Berry phases, and with the electronic permittivity in PBEsol+U (U = 2.4 eV on V), in its magnetic order and averaged over that order's domains", "program": "dft", "known_error": "In our tests of r²SCAN on three crystals like wurtzite, d₃₃ was 2 to 20% from the measured one, and a soft crystal's coefficients, or those whose electrons' and atoms' parts largely cancel, can be much further off; none of those tests was on a magnet."}, "notes": ["The coefficients are the independent ones of one structural domain, in Voigt's notation, with x along a and y in the plane of a and b. e is for a held strain, and d for a free crystal. Both change sign in the inverted crystal.", "The remaining notes are on the crystal's structure and ground state.", "Where the moments lie on non-metals, the gap in r²SCAN can be far narrower than a hybrid functional's.", "r²SCAN can choose the wrong magnetic order, or give one to a crystal that really has none."], "caution": "Some of these results are doubtful; see the notes after them.", "structure": {"cell": {"a": 10.477, "b": 13.16, "c": 5.738}, "sites": [["Ba", "4a", 0, 0.107, 0], ["Ba", "8b", 0.1944, 0.3898, 0.0291], ["V", "4a", 0, 0.3044, 0.5707], ["O", "4a", 0, 0.295, 0.2711], ["O", "4a", 0, 0.4274, 0.6685], ["O", "8b", 0.1314, 0.2468, 0.6913], ["O", "8b", 0.1617, 0.0075, 0.267]], "relaxed_in": "r²SCAN", "starting_structure": "a calculated one from the Alexandria database"}, "values": {"largest_longitudinal_e_C_per_m2": null, "largest_longitudinal_d_pC_per_N": null, "largest_shear_d_pC_per_N": null, "size_of_hydrostatic_d_pC_per_N": null, "largest_longitudinal_g_mV_m_per_N": null, "largest_thickness_coupling_k2_percent": null, "largest_shear_thickness_coupling_k2_percent": null, "largest_clamped_film_e31f_C_per_m2": null, "largest_harvesting_figure_GPa": null, "e_C_per_m2": null, "d_pC_per_N": null}, "ground_state": {"method": "r²SCAN", "program": "dft", "energy_above_hull_meV_per_atom": 99, "magnetic_order": "ferromagnetic", "kind_of_order_is_decided_in_this_method": false}, "notes_on_the_results": {"notes": ["Perturbation theory here doesn't take r²SCAN with spin, so the electronic permittivity, on which k² and g rest in part, is PBEsol+U's. HSE06 gave no electronic permittivity. The response to a field didn't converge with the k-points of our usual mesh, and no finer one was run. So PBEsol stood in for HSE06, with a U of 2.4 eV on V. In our tests PBEsol+U's value was 8 to 34% above HSE06's in seven magnets, and 81% in one with a narrow gap, so it doesn't compare well with another crystal's in HSE06.", "The numbers that follow are only as calculated, and are too unsure to count as results. In PBEsol+U the gap is only 0.10 eV, just under our limit of 0.1 eV, below which the response to a field may not be converged.", "Piezoelectric stress coefficients, with x along a and y in the plane of a and b: e₁₅ = 0.11, e₂₄ = −0.16, e₃₁ = −0.22, e₃₂ = −0.36 and e₃₃ = −0.41 C/m². Strain coefficients, for a free crystal, as calculated but too unsure to count: d₁₅ = 4.0, d₂₄ = −5.9, d₃₁ = 0.5, d₃₂ = −3.8 and d₃₃ = −3.1 pC/N.", "Elastic constants, with the atoms free and no field: C₁₁ = 79.1, C₁₂ = 29.9, C₁₃ = 45.5, C₂₂ = 61.9, C₂₃ = 43.8, C₃₃ = 84.3, C₄₄ = 27.9, C₅₅ = 26.8 and C₆₆ = 10.1 GPa.", "The longitudinal e is largest in size along (x, y, z) = (0.00, 0.43, 0.90), at −0.41 C/m². Of that, +0.20 comes from the electrons with the atoms held, and −0.61 from the atoms' shifts.", "A plate's most nearly longitudinal thickness vibration has a coupling k² of up to 1.3%, with the plate's normal along (x, y, z) = (0.00, 0.64, 0.77). Along it, the static permittivity with the cell held is 16.2, and the stiffness against stretching is 88 GPa. A shear thickness vibration's k² is up to 0.9%, with the normal along b. Its motion is along (x, y, z) = (0.00, 0.00, 1.00), with an e of 0.16 C/m² in size and a stiffness at zero field of 27.9 GPa. The static permittivity along that normal is 11.4.", "In a film that its substrate holds in the plane, the transverse coefficient e₃₁,f, which is the charge on its faces for a stretch in the plane, is up to 0.25 C/m² in size, with the film's normal along (x, y, z) = (0.79, 0.00, 0.61). With that normal, e₃₁,f is −0.25 C/m² for a stretch along (x, y, z) = (−0.61, 0.00, 0.79), against −0.17 for one across that. Of the −0.25, +0.31 comes from the electrons with the atoms held, and −0.56 from the atoms' shifts. The harvesting figure e₃₁,f²/ε is up to 0.50 GPa, with the normal along (x, y, z) = (0.81, 0.00, 0.58), where the film's relative permittivity is 14.1.", "In size, the largest longitudinal d is 4.5 pC/N, along (x, y, z) = (0.00, 0.71, 0.70). The largest voltage coefficient g of a plate with electrodes on its faces, which is d over the free crystal's permittivity, both along its normal, is 34.5 mV m/N, along (x, y, z) = (0.00, 0.81, 0.58). The largest shear coefficient of any cut is 5.9 pC/N in size, with the field along b, and the shear in a plane that contains the field. The hydrostatic coefficient, which is the polarisation that an equal pressure on all sides gives, is 6.4 pC/N in size. For a field along the polar axis, in whichever sense gives the larger result, the least of the three principal strain coefficients is −0.5 pC/N. That is no further from zero than its error of 0.8 pC/N, so its sign isn't settled.", "For comparison, the crystal was relaxed again and calculated wholly in PBEsol, with a U of 2.4 eV on V. Its volume there is 3.1% smaller, and its space group is P2_1. Its gap on the k-mesh is then 0.50 eV. That gives a largest longitudinal e of 0.45 C/m² and d of 4.4 pC/N. That relaxation, and any run in PBEsol with phonons or Berry phases, count in this record's times, but not in its values.", "The remaining notes are on the crystal's structure and ground state.", "The magnetic order is undecided, since the lowest states are too close to rank with confidence.", "A distortion to a lower symmetry strains the crystal by up to 0.4% and shifts atoms by up to 0.10 Å, which is averaged out in the structure that is given."]}, "run_times": {"this_property": ["r²SCAN finite-difference Γ-point phonons with their ground state (20 atoms, 120 k-points, spin-polarised): 2.7 h on 16 vCPUs (Intel Xeon).", "r²SCAN single point with Berry-phase polarisation, 134 runs (20 atoms, spin-polarised): from 41 s (175 k-points) to 4.3 min (288 k-points) on 16 vCPUs, summing to 2.7 h.", "HSE06 single point (20 atoms, 24 k-points, spin-polarised): 82 s on 16 vCPUs (AMD EPYC).", "HSE06 DFPT permittivity and Born charges with their ground state (20 atoms, 24 k-points, spin-polarised): 61 min on 32 vCPUs (AMD EPYC).", "PBEsol+U single point, 4 runs (spin-polarised): from 17 s (40 atoms, 12 k-points) to 53 s (40 atoms, 64 k-points) on 16 vCPUs (AMD EPYC), summing to 2.3 min.", "PBEsol+U single point, 3 runs (spin-polarised): from 42 s (40 atoms, 64 k-points) to 2.1 min (40 atoms, 150 k-points) on 16 vCPUs (AMD EPYC), summing to 4.0 min.", "PBEsol+U single point with band energies, 2 runs (20 atoms, 240 k-points, spin-polarised): 74 s (bands at 38 k-points) and 2.4 min (bands at 192 k-points) on 16 vCPUs (AMD EPYC).", "PBEsol+U DFPT permittivity and Born charges with their ground state (20 atoms, 120 k-points, 325-point k-mesh for the density and further k-points of its own for the field's response, spin-polarised): 12 min on 32 vCPUs (AMD EPYC).", "PBEsol+U relaxation (40 atoms, 24 k-points, spin-polarised, 9 steps): 1.7 min on 16 vCPUs (AMD EPYC).", "PBEsol+U single point with band energies, 3 runs (20 atoms, 120 k-points, spin-polarised): from 29 s (bands at 15 k-points) to 55 s (bands at 119 k-points) on 16 vCPUs (AMD EPYC), summing to 2.1 min.", "PBEsol+U DFPT Γ-point phonons, permittivity and Born charges with their ground state (20 atoms, 120 k-points, further k-points of its own for the field's response, spin-polarised): 10 min on 16 vCPUs (AMD EPYC).", "PBEsol+U single point with Berry-phase polarisation, 9 runs (20 atoms, 288 k-points, spin-polarised): 29 s to 2.0 min each on 16 vCPUs, summing to 9.2 min.", "Together these used 135 vCPU-hours."]}}